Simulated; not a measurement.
{"formula": "Mg3Si9B36C", "space_group": "R3m", "property": "orbital make-up of the electronic states", "method": {"name": "r²SCAN, with Löwdin's projections of the states", "program": "our DFT code", "known_error": "In our tests on 61 crystals, our DFT code and VASP agreed within 0.05 eV on a centre and 1 point on a share nine times in ten, but another choice of orbitals often changes a share by 10 to 60% of itself, and typically moves a centre by 0.1 eV, or by 0.3 for an early metal's d and 0.7 for a metal's p."}, "notes": ["Our DFT code projects the states on free atoms' orbitals, made orthogonal by Löwdin's method, and our own script averages over energy, so counts and shares are approximate.", "A shell's centre is the mean energy of the middle 80% of its filled states, over all its element's atoms, and its marks are the means around their 10% and 90% points. Its count includes its share of the bonds, so a formally empty shell has one too.", "Energies are from the valence-band top, and states are counted down to −17 eV. A shell may have gaps between its marks, so its centre is a mean and needn't be a level. Weight in a distant band can pull a mark far out, and the centre too.", "The shares of the highest filled and the lowest empty state are means over any states that are degenerate with them. Those within 0.3 eV can differ, since a flatter band nearby can outweigh that state.", "The remaining notes are on the crystal's structure and ground state.", "The gap in r²SCAN is typically 20 to 30% too narrow, by our tests."], "caution": "Some of these results are doubtful; see the notes after them.", "structure": {"cell": {"a": 10.084, "c": 16.382}, "sites": [["Mg", "9b", 0.1653, 0.8347, 0], ["Si", "3a", 0, 0, 0.1011], ["Si", "3a", 0, 0, 0.2445], ["Si", "3a", 0, 0, 0.6257], ["Si", "9b", 0.132, 0.868, 0.2769], ["Si", "9b", 0.2027, 0.7973, 0.7303], ["B", "9b", 0.0969, 0.9031, 0.5676], ["B", "9b", 0.1482, 0.8518, 0.4004], ["B", "9b", 0.1901, 0.8099, 0.6062], ["B", "9b", 0.2474, 0.7526, 0.4404], ["B", "18c", 0.0034, 0.1765, 0.8694], ["B", "18c", 0.0084, 0.3035, 0.5539], ["B", "18c", 0.0438, 0.3714, 0.4519], ["B", "18c", 0.1557, 0.4876, 0.1384], ["C", "3a", 0, 0, 0.7371]], "relaxed_in": "r²SCAN", "starting_structure": "a calculated one from the Materials Project"}, "values": {"filled_shells": {"Si 3p": {"electrons_per_atom": 2.8, "centre_eV": -3.17, "lower_mark_eV": -8.2, "upper_mark_eV": -0.7}, "B 2p": {"electrons_per_atom": 2.4, "centre_eV": null, "lower_mark_eV": null, "upper_mark_eV": -1.3}, "C 2p": {"electrons_per_atom": 3.5, "centre_eV": -3.57, "lower_mark_eV": -7.9, "upper_mark_eV": -0.9}}, "shares_within_0.3_eV_of_the_valence_band_top_percent": {"B 2p": 55, "Si 3p": 30, "C 2p": 7, "the rest": 8}, "shares_within_0.3_eV_of_the_conduction_band_bottom_percent": {"B 2p": 32, "Si 3p": 7, "C 2p": 1, "the rest": 60}, "shares_of_the_highest_filled_state_percent": {"B 2p": 59, "Si 3p": 27, "C 2p": 7, "the rest": 7}, "shares_of_the_lowest_empty_state_percent": {"B 2p": 30, "Si 3p": 5, "the rest": 64}}, "ground_state": {"method": "r²SCAN", "program": "our DFT code", "energy_above_hull_meV_per_atom": 0, "magnetic_order": "none"}, "notes_on_the_results": {"notes": ["Part of B 2p lies far down, among the s bands, which pull its lower mark down to −11.2 eV, and can pull its centre too, which comes out at −5.01 eV, so neither is given as a value.", "The rest of the states lies in shells that aren't named, such as most elements' outer s, or in no orbital, as between the atoms. At the conduction-band bottom it is so large that the named shells are a poor description. Most metals' empty p shells aren't projected on, so their neighbours' counts and shares take in part of that weight."]}, "run_times": {"this_property": ["Our DFT code, r²SCAN single point with density of states (49 atoms, 4×4×4 k-mesh, 8×8×8 k-mesh for the density of states): 70 s on 16 vCPUs (AMD EPYC)."]}}